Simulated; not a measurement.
{"step": "Mo(NH3)(PF3)5* → Mo(NH2)(PF3)5* + H*", "face": "β-Mo₂N(001)", "about": "Part of a network of reactions for the thermal atomic layer deposition of Mo2N on itself. The slab was cut from the crystal at rev-vdW-DF2's lattice (a = 4.244, c = 7.987 Å), and is 10.3 Å thick, with its lowest 67% of atoms held and Mo and N outermost. In rev-vdW-DF2 it had the lowest surface energy of 12 endings with the film's own formula, of 8 low-index faces that aren't polar, each in its smallest cell. In rev-vdW-DF2's tests of this slab with Cl, CO and an adatom, a finer k-mesh than the energies' moved an energy of adsorption by up to 0.03 eV (1.3%), a wider cell (where the site was the same) by 0.01 eV (0.4%), and more held layers by 0.01 eV (0.6%), where the percentages are of those energies' mean size. In rev-vdW-DF2 3.5% of the bulk crystal's phonon modes are imaginary, down to 125i cm⁻¹, so it may distort, though this slab didn't. By that functional's static energies this ending would take up more N wherever the film is stable, so a lone fragment here binds to a face that would probably be partly covered. Vibrations are taken on a rigid slab, so by the reduced mass the stretch of a bond to one of its N, other than H's, can be a quarter or more too low. The film is taken to be this form of the crystal, though it may grow in another, or be amorphous.", "method": "Plane-wave PAW DFT in our DFT code. rev-vdW-DF2 made the structures and vibrations, from starts that learned potentials proposed, and r²SCAN+rVV10, optB88-vdW and RPBE are single points on those structures. optB88-vdW is close kin to rev-vdW-DF2, so their agreement shows little, and RPBE has no dispersion, so it binds large fragments too weakly. A star marks what is adsorbed. Each fragment is alone in its cell on a clean face, where a film that grows is crowded and rough. Energies are electronic, with no zero-point energy unless they say so. The slab is Mo108N54, with its lowest 108 atoms held, in a cell of 1.62 nm² by 30 Å, with a dipole correction. Its k-mesh is 2×2 shifted for structures and 2×2 shifted for energies, which are extrapolated from a Gaussian smearing of 0.2 eV. Each energy had a search for lower electronic states. rev-vdW-DF2's also tested for a magnet, and the other methods have spin only where it found one. Wavenumbers are with the slab held still, so by the reduced mass the stretch of a bond to one of its atoms is too low, by up to about half where that atom is much the lighter. Reactants and products are each at their lowest found, and apart, from runs that aren't among those timed here. Atoms count as bonded within 1.22 times the sum of their covalent radii plus 0.1 Å, and hollows of different stacking aren't told apart.", "search": "The learned potential PET-MAD began 18 scans and 40 guesses with the bonds half made, and refined the lowest, which it also tried at 24 other places. Another learned potential climbed from 32 copies of the lowest tops. DFT tried 4 of the lowest paths, and a lower one may exist. Moves between sites and conformers are taken to be faster than the step. One calculator jumped between all these structures, which is the likely cause of any warning on its trajectory's energy.", "known_errors": ["Against 15 barriers of small molecules on Ru, Rh, Ir and NiAl, derived from measurements (three are those of functionals that match molecular beams, one of them RPBE), the mean absolute error was 0.41 eV (46% of the mean size) in rev-vdW-DF2, 0.50 (55%) in r²SCAN+rVV10, 0.35 (39%) in optB88-vdW and 0.16 (18%) in RPBE. On average rev-vdW-DF2 put the 7 from the gas 0.56 eV (77%) too low, the 5 splittings on the surface 0.29 eV (31%) too low and the 3 recombinations 0.28 eV (22%) too high. In rev-vdW-DF2, 29 differences between them of over 0.2 eV (0.87 on average) were 58% off, and 86% had the right sign. So rev-vdW-DF2 missed our pass mark (0.2 eV and 25%, with differences under 50% off and 85% right in sign). RPBE met it. Trends between faces are barely tested. No measured case had a halogen, a precursor or a large ligand, or was on Mo or a silicide.", "In all 26 whole reactions that were checked against tabulated enthalpies (of metal halides, carbonyls and RuO₄), all four methods put the way from the gaseous precursor to the film too far uphill, by a mean 1.6 to 1.9 eV a molecule (47% to 57% of the mean size). Their spread doesn't show this error, and how it's shared among the steps is unknown.", "A random 162 steps were searched again on PET-MAD alone, about three times as hard and from another seed. In rev-vdW-DF2 its top was over 0.1 eV lower (about 14% of a typical barrier) in 24, and that much higher in 11. Only 10 of the lower ones were converged saddles that lead to the products, and those were at most 0.5 eV lower.", "As a test of the program alone, VASP made r²SCAN+rVV10 single points on the same structures for 1099 steps of smaller fragments without spin. Its barriers differed from our DFT code's by a mean 0.004 eV (0.6% of their mean size), and by at most 0.03."], "outcome": "The top is a saddle that was converged on DFT's forces, with a negative curvature along its mode. DFT relaxations from its two sides gave the structures before and after it. Those could stop at 0.05 eV/Å, so either may be a shelf and no true minimum.", "top_above_the_reactants_eV": {"rev-vdW-DF2": 0.61, "r²SCAN+rVV10": 0.59, "optB88-vdW": 0.66, "RPBE": 0.98, "range": "0.39 eV, 55% of their mean size (0.07 eV without RPBE)"}, "reaction_energy_eV": {"rev-vdW-DF2": -0.92, "r²SCAN+rVV10": -1.06, "optB88-vdW": -0.91, "RPBE": -0.34, "range": "0.72 eV, 89% of their mean size (0.15 eV without RPBE)", "signs": "agree"}, "rates": {"about": "By transition-state theory, at kT/h over the highest in free energy of the top and the two sides, with no tunnelling, diffusion or count of equivalent paths. Where two fragments meet, a constant is per site, and is to be multiplied by both coverages. The adsorbate's atoms vibrate harmonically on a rigid slab, with imaginary modes and those under 50 cm⁻¹ raised to that, which understates the entropy of what is loosely bound.", "°C": [200, 300, 400], "forward": {"rev-vdW-DF2_zero_point_change_to_the_top_eV": -0.19, "rev-vdW-DF2_prefactor_over_the_top_at_300_°C_per_s": "1.8e+12", "log10_rate_constant_per_s": {"rev-vdW-DF2": [7.6, 8.5, 9.1], "r²SCAN+rVV10": [7.9, 8.7, 9.3], "optB88-vdW": [7.2, 8.1, 8.8], "RPBE": [3.8, 5.3, 6.3], "range": [4.1, 3.4, 3.0], "range_without_RPBE": [0.7, 0.6, 0.5]}}, "backward": {"rev-vdW-DF2_zero_point_change_to_the_top_eV": 0.01, "rev-vdW-DF2_prefactor_over_the_top_at_300_°C_per_s": "1.0e+13", "log10_rate_constant_per_s": {"rev-vdW-DF2": [-3.4, -0.5, 1.5], "r²SCAN+rVV10": [-4.7, -1.6, 0.6], "optB88-vdW": [-3.8, -0.9, 1.2], "RPBE": [-1.2, 1.3, 3.1], "range": [3.5, 2.9, 2.5], "range_without_RPBE": [1.3, 1.1, 0.9]}}}, "in_rev-vdW-DF2": {"apart": {"Mo(NH3)(PF3)5*": "F to 1 Mo (×2)", "Mo(NH2)(PF3)5*": "F to 1 Mo (×3); N to 1 Mo", "H*": "H to 4 Mo"}, "along_the_path": {"before": {"eV_against_the_top_on_the_structures_mesh": -0.6, "parting_N22–H24_Å": 1.04, "bonded": "F to 1 Mo (×2)"}, "top": {"eV_against_the_top_on_the_structures_mesh": 0.0, "parting_N22–H24_Å": 1.43, "bonded": "F to 1 Mo (×2); N to 1 Mo; H to 1 Mo"}, "after": {"eV_against_the_top_on_the_structures_mesh": -1.39, "parting_N22–H24_Å": 3.1, "bonded": "F to 1 Mo (×2); N to 1 Mo; H to 5 Mo"}}, "at_the_top": {"bonds_to_the_slab_Å": {"F6–Mo(s)": [2.46], "F20–Mo(s)": [2.41], "N22–Mo(s)": [2.39], "H24–Mo(s)": [1.88]}, "own_bonds_Å": {"Mo1–P3": 2.37, "F2–P3": 1.57, "P3–F4": 1.58, "P3–F5": 1.59, "Mo1–P7": 2.32, "F6–P7": 1.65, "P7–F8": 1.58, "P7–F9": 1.58, "Mo1–P11": 2.29, "F10–P11": 1.59, "P11–F12": 1.59, "P11–F13": 1.59, "Mo1–P15": 2.37, "F14–P15": 1.58, "P15–F16": 1.59, "P15–F17": 1.57, "Mo1–P19": 2.31, "F18–P19": 1.58, "P19–F20": 1.66, "P19–F21": 1.58, "Mo1–N22": 2.32}, "bader_charge_e": -0.65, "bader_charges_e": {"Mo1": 0.74, "F2": -0.79, "P3": 2.25, "F4": -0.79, "F5": -0.81, "F6": -0.83, "P7": 2.13, "F8": -0.8, "F9": -0.79, "F10": -0.8, "P11": 2.17, "F12": -0.8, "F13": -0.8, "F14": -0.79, "P15": 2.24, "F16": -0.8, "F17": -0.79, "F18": -0.79, "P19": 2.13, "F20": -0.82, "F21": -0.81, "N22": -1.1}, "work_function_eV": {"clean": 4.16, "with_it": 4.65}, "d_band_centre_of_the_bonded_atoms_when_clean_eV": -0.33, "largest_move_of_a_slab_atom_Å": 0.09, "wavenumbers_cm-1": "1321i 17 17 19 20 23 26 39 42 49 56 65 72 83 85 87 91 98 111 162 167 179 190 195 199 203 205 207 215 216 218 220 251 308 311 319 326 340 347 356 357 359 369 373 392 401 403 427 466 468 479 486 503 598 635 731 770 779 789 792 796 798 812 817 824 836 844 854 891 911 973 1352 1490 3288 3380", "structure_Å": "Mo1 0.00 0.00 4.13; F2 -2.50 -1.43 6.04; P3 -1.62 -1.62 4.75; F4 -1.22 -3.12 5.00; F5 -2.81 -1.89 3.72; F6 1.04 -2.61 2.13; P7 1.41 -1.73 3.47; F8 2.93 -1.51 3.13; F9 1.59 -3.00 4.39; F10 0.82 1.09 7.24; P11 1.00 -0.09 6.19; F12 2.59 -0.18 6.30; F13 0.68 -1.28 7.20; F14 -0.85 3.08 5.42; P15 -1.44 1.72 4.88; F16 -2.47 2.35 3.84; F17 -2.47 1.47 6.06; F18 1.87 2.86 4.35; P19 1.49 1.63 3.44; F20 1.04 2.56 2.15; F21 2.96 1.33 2.93; N22 -1.08 0.15 2.09; H23 -1.88 -0.49 2.10; H24 -0.04 -0.19 1.17; H25 -1.46 1.10 2.03; Mo(s) 0.93 -1.88 -0.22; Mo(s) 0.95 2.31 -0.25; Mo(s) -1.15 0.16 -0.30"}}, "notes": ["Whatever has over nine atoms other than H is in a wider cell than the rest. Each energy is taken against its own cell's clean slab."], "run_times": ["a search for a fragment's poses with the learned potential PET-MAD (187 atoms): 3,030 s on 16 vCPUs (Intel Xeon).", "a search for a step's saddles with the learned potential PET-MAD (187 atoms): 4,303 s on 16 vCPUs (AMD EPYC).", "rev-vdW-DF2 search for a saddle and its ends in our DFT code, with the learned potential PET-MAD choosing the steps, 2 runs (187 atoms): 4,755 to 6,845 s each on 16 vCPUs (Intel Xeon).", "rev-vdW-DF2 relaxation of a slab in our DFT code (162 atoms): 446 s on 16 vCPUs (Intel Xeon).", "rev-vdW-DF2 single point on a slab in our DFT code, with a search for lower electronic states, 3 runs (162 to 187 atoms): 199 to 815 s each on 16 vCPUs (AMD EPYC, Intel Xeon).", "r²SCAN+rVV10 single point on a slab in our DFT code, with a search for lower electronic states, 2 runs (162 to 187 atoms): 519 to 1,225 s each on 16 vCPUs (Intel Xeon).", "optB88-vdW single point on a slab in our DFT code, with a search for lower electronic states, 2 runs (162 to 187 atoms): 121 to 135 s each on 16 vCPUs (AMD EPYC).", "RPBE single point on a slab in our DFT code, with a search for lower electronic states, 2 runs (162 to 187 atoms): 96 to 101 s each on 16 vCPUs (AMD EPYC, Intel Xeon).", "searches for saddles and their ends with a learned potential, and not DFT (187 atoms): 34 s on one shared H100.", "rev-vdW-DF2 force constants of an adsorbate by finite differences in our DFT code, 5 runs (187 atoms): 1,844 to 5,341 s each on 16 vCPUs (AMD EPYC, Intel Xeon)."]}